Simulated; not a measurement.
{"formula": "Mg3Ga8", "space_group": "C2/m", "property": "electric field gradients and quadrupole couplings", "method": {"name": "r²SCAN", "program": "dft", "known_error": "In our tests on 74 crystals, 83 quadrupole couplings of various elements lay typically 10% from the measured ones, and within 25% four times in five, though small ones can be far off."}, "notes": ["The gradients are for atoms at rest. Vzz is the tensor's principal value of largest size. A coupling is the size of eQVzz/h, for the isotope's tabulated quadrupole moment Q (Stone, IAEA, INDC(NDS)-0833, 2021). A site's number counts its element's sites in the structure's order."], "caution": "Some of these results are doubtful; see the notes after them.", "values": {"sites": {"Mg1": {"Vzz_1e21_V_per_m2": -0.5, "asymmetry": 0.39, "isotope": "25Mg", "quadrupole_coupling_size_MHz": 2.42, "highest_NQR_line_MHz": 0.706}, "Mg2": {"Vzz_1e21_V_per_m2": -0.83, "asymmetry": 0.67, "isotope": "25Mg", "quadrupole_coupling_size_MHz": 4.0, "highest_NQR_line_MHz": 1.12}, "Ga1": {"Vzz_1e21_V_per_m2": 2.49, "asymmetry": 0.32, "Vzz_axis": "at 87° to its shortest bond (to Ga)", "isotope": "69Ga", "quadrupole_coupling_size_MHz": 10.3, "highest_NQR_line_MHz": 5.23}, "Ga2": {"Vzz_1e21_V_per_m2": 1.71, "asymmetry": 0.76, "Vzz_axis": "towards a neighbouring Ga", "isotope": "69Ga", "quadrupole_coupling_size_MHz": 7.08, "highest_NQR_line_MHz": 3.86}, "Ga3": {"Vzz_1e21_V_per_m2": -2.21, "asymmetry": 0.21, "Vzz_axis": "at 27° to its shortest bond (to Ga)", "isotope": "69Ga", "quadrupole_coupling_size_MHz": 9.15, "highest_NQR_line_MHz": 4.61}, "Ga4": {"Vzz_1e21_V_per_m2": -3.54, "asymmetry": 0.63, "Vzz_axis": "at 39° to its shortest bond (to Ga)", "isotope": "69Ga", "quadrupole_coupling_size_MHz": 14.7, "highest_NQR_line_MHz": 7.8}}}, "structure": {"cell": {"a": 9.686, "b": 3.988, "c": 10.466, "beta": 94.11}, "sites": [["Mg", "2a", 0, 0, 0], ["Mg", "4i", 0.147, 0, 0.6087], ["Ga", "4i", 0.1382, 0, 0.2585], ["Ga", "4i", 0.2849, 0, 0.9099], ["Ga", "4i", 0.428, 0, 0.5945], ["Ga", "4i", 0.4122, 0, 0.1827]], "relaxed_in": "r²SCAN", "starting_structure": "a calculated one from the Alexandria database"}, "ground_state": {"method": "r²SCAN", "program": "dft", "energy_above_hull_meV_per_atom": 86, "magnetic_order": "none"}, "notes_on_the_results": {"notes": ["At Ga1, a coarser mesh of k-points changes the gradient by 6%.", "At Ga2, a coarser mesh of k-points changes the gradient by 14%.", "By Löwdin's projections, Ga1's p orbital along the axis of Vzz holds 0.77 electrons, and the two across it 0.73 each on average; Ga3's p orbital along the axis of Vzz holds 0.93 electrons, and the two across it 0.89 each on average; Ga4's p orbital along the axis of Vzz holds 0.82 electrons, and the two across it 0.68 each on average. These counts move charge from anions to cations, so they compare only between sites with like neighbours, and to about 0.03 electron. In our tests an imbalance of under 0.2 electron followed the gradient poorly.", "At Mg1 and Mg2, a coarser mesh of k-points may change the gradient by up to a quarter, or by 0.04 × 10²¹ V/m² where it is small.", "The remaining notes are on the crystal's structure and ground state.", "The crystal's relaxation moved far from the starting structure."]}, "run_times": {"this_property": ["r²SCAN single point with electric field gradients, 2 runs (11 atoms): 12 s (450 k-points) and 19 s (960 k-points) on 16 vCPUs (AMD EPYC).", "r²SCAN single point (11 atoms, 480 k-points): 22 s on 16 vCPUs (AMD EPYC).", "Together these used 14 vCPU-minutes."]}}